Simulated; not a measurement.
{"formula": "Ca2NiRhZn", "space_group": "Imm2", "property": "optical response and colour of a metal", "method": {"name": "r²SCAN", "program": "dft", "known_error": "In our tests on 21 metals, its reflectance near 633 nm missed the measured one by 4 percentage points in the median, but by 19 to 28 in copper, TiN and AuAl₂, and in an earlier test by 38 in VN."}, "notes": ["The spectrum is that of independent particles, without local fields or spin–orbit coupling. The free electrons' damping isn't calculated, but taken as 0.1 eV. The transitions between bands are smeared by 0.1 eV, and their lifetimes, which would smooth peaks and dips, are left out.", "A reflectance is a flat surface's at normal incidence, and the colour is that of its mirror reflection in daylight. They and ε are means over polarisations. The film is free-standing and has that mean ε, and the sunlight is AM1.5G. The sphere is far smaller than the wavelength, and a value for a range is a mean over photon energy. The dip is the lowest clear local minimum from 390 to 750 nm, and its place is only rough.", "The lowest plasmon is taken as the first energy at which ε₁ rises through zero with an ε₂ under 2, or under 5 if that zero is sharp. The strongest peak of energy loss can lie far higher."], "values": {"unscreened_plasma_energy_of_free_electrons_eV": 4.18, "least_unscreened_plasma_energy_over_polarisations_eV": 3.47, "polarisation_of_plasmon_and_onset": "along c", "lowest_plasmon_eV": 7.51, "interband_onset_eV": null, "reflectance_percent": {"450 nm": 47, "550 nm": 50, "633 nm": 52, "650 nm": 52}, "permittivity_at_633_nm": {"ε1": -2.0, "ε2": 14}, "dip_in_reflectance": {"wavelength_nm": 440, "reflectance_percent": 47}, "interband_ε2": {"0.5 eV": 48, "0.75 eV": 31, "1 eV": 21, "1.25 eV": 23, "1.5 eV": 18, "2 eV": 14, "3 eV": 12, "5 eV": 3.7}, "plasmonic_quality_−ε1/ε2_at_633_nm": 0.14, "colour_CIELAB": {"L*": 76, "a*": 0, "b*": 3, "C*": 3}, "sunlight_absorbed_by_an_opaque_piece_percent": 44, "daylight_through_a_10_nm_film_percent": 33, "width_of_hyperbolic_range_eV": 0.0, "absorption_of_a_small_sphere_in_water_um2_per_um3": {"400 to 700 nm": 18, "700 to 1350 nm": 6.7}, "mean_interband_ε2_from_800_to_2500_nm": 27}, "structure": {"cell": {"a": 4.119, "b": 8.709, "c": 5.423}, "sites": [["Ca", "4d", 0, 0.2994, 0], ["Ni", "2a", 0, 0, 0.2561], ["Rh", "2a", 0, 0, 0.7249], ["Zn", "2b", 0, 0.5, 0.502]], "relaxed_in": "r²SCAN", "starting_structure": "a calculated one from the Open Quantum Materials Database"}, "ground_state": {"method": "r²SCAN", "program": "dft", "energy_above_hull_meV_per_atom": 0, "magnetic_order": "none"}, "notes_on_the_results": {"notes": ["The free electrons' plasma energy is 4.18 eV (4.4 along a, 3.5 along b and 4.6 along c). The plasmon is given for light polarised along c, where the crystal conducts best. That polarisation's ε₁ first rises through zero at 6.87 eV, but with an ε₂ of 2.0 that is too damped to count as a plasmon. With such a loss a zero counts only if its width is under a fifth of its energy, and this one's width is 2.33 eV. The lowest zero that is sharp, or has little loss, is the plasmon at 7.51 eV. By axis, the lowest plasmons are: 6.46 eV along a, none under 8 eV (a zero at 0.94 eV is too damped) along b and 7.51 eV (a zero at 6.87 eV is too damped) along c.", "Up to 8 eV, the mean ε₂ of the transitions between bands has a local peak of 3.2 at 7.2 eV. For light polarised along c, the ε₂ of the transitions between bands is already over 1 at 0.3 eV, the lowest energy that is looked at, so no onset is given. A clear window, in which it stays under 1 just above the plasmon, is looked for only where the plasmon lies under 5 eV.", "At 633 nm, by axis, ε is −9.6 + 14i along a, 5.3 + 11i along b and −1.7 + 17i along c. Depending on the polarisation, it reflects 65% along a, 38% along b and 53% along c, a contrast of 27 points.", "The absorption of a small sphere of it in water has no strong, clear peak between 0.5 and 5 eV, but rises to 115 μm² per μm³ by 5 eV. The sphere's plasmon needs ε₁ near −3.5 and a small ε₂.", "From 0.94 eV to 3.50 eV, ε₁ is negative for one polarisation and positive for another, and that is the widest of several such stretches. But to count as hyperbolic it has to be larger in size than ε₂ in both, and no such range is 0.05 eV wide. Within that stretch it comes nearest at 2.95 eV, where ε is −3.0 + 10i along a, 5.8 + 11i along b and −6.6 + 13i along c."]}, "run_times": {"this_property": ["r²SCAN single point with independent-particle optics (5 atoms, 768 k-points, 49 empty bands): 20 min on 4 vCPUs (AMD EPYC)."]}}